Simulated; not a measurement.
{"formula": "NiTa2O6", "space_group": "P4_2/mnm", "property": "relaxed structure and ground state", "method": {"name": "AM05", "program": "VASP 6.6.1", "in_general": "The crystal is relaxed with density functional theory in VASP, a plane-wave PAW code, using AM05, a GGA functional, with spin. DFT starts from a learned potential's guess (PET-MAD or PET-OMat) where that lies near the starting structure, and from the starting structure too where the guess goes far. A few collinear magnetic orders are tried wherever a moment survives, and the relaxation keeps the starting symmetry unless such an order lowers it. All this is at 0 K, for perfectly ordered crystals, without zero-point energy, spin–orbit coupling, a Hubbard U or long-range dispersion forces. VASP gives the energies, forces and stresses, and our own optimiser moves the atoms and the cell, with the stress corrected for the finite cutoff."}, "structure": {"cell": {"a": 4.736, "c": 8.991}, "sites": [["Ni", "2a", 0, 0, 0], ["Ta", "4e", 0, 0, 0.3305], ["O", "4f", 0.3082, 0.3082, 0], ["O", "8j", 0.2972, 0.2972, 0.3278]], "relaxed_in": "AM05", "starting_structure": "a measured one from the Crystallography Open Database", "before_relaxation": {"space_group": "P4_2/mnm", "cell": {"a": 4.722, "c": 9.15}, "sites": [["Ni", "2a", 0, 0, 0], ["Ta", "4e", 0, 0, 0.3316], ["O", "4f", 0.307, 0.307, 0], ["O", "8j", 0.297, 0.297, 0.327]]}}, "values": {"volume_Å3_per_atom": 11.21, "density_g_per_cm3": 8.51, "band_gap_eV": 1.05, "least_direct_gap_eV": 1.09, "magnetic_order": "antiferromagnetic", "net_spin_moment_μB_per_formula_unit": 0.0, "largest_atomic_spin_moment_μB": 1.5}, "measured": ["Measured at an unlisted temperature: a = 4.722 Å and c = 9.150 Å (Müller-Buschbaum and Wichmann, Zeitschrift für anorganische und allgemeine Chemie, 1986; COD 2002356). The relaxed volume is 1.1% smaller. In the measured cell, the relaxed fractional coordinates put every atom within 0.01 Å of its measured place."], "notes_on_the_results": {"notes": ["Relaxed NiTa₂O₆: space group P4_2/mnm, 18 atoms in the primitive cell, 11.21 Å³ per atom, 8.51 g/cm³", "Neighbours: Ni has 6 O at 2.06 Å [NiO₆ octahedron, angles 83 to 97°]. Ta has 6 O (2 at 1.97 and 4 at 1.99 Å) [TaO₆ octahedron, angles 80 to 96°]. O1 has 2 Ta at 1.99 Å and 1 Ni at 2.06 Å. O2 has 2 Ta at 1.97 and 1.99 Å and 1 Ni at 2.06 Å. The shortest Ni–Ta distance is 2.97 Å and Ta–Ta 3.05 Å.", "Elemental O couldn't be calculated in AM05, so there is no formation energy.", "Magnetism: antiferromagnetic, with no net moment. Spins are opposed in half of the Ni–Ni pairs at 4.74 Å and in half at 5.61 Å. The spins form (100) layers 2.4 Å apart, two up and two down. The moments within atomic spheres, whose radii are about 0.4 of each atom's shortest bond and so grow with it, are Ni ±1.50, O1 ±0.04, O2 ±0.06 μB.", "This is the lowest state found from six collinear starts. On the structure relaxed from parallel spins, rougher runs with fewer k-points give the states these energies in meV per Ni, by the share of Ni–Ni pairs that are opposed: this order (half at 4.74 Å and half at 5.61 Å), −22; none at 4.74 Å and all at 5.61 Å, −1.3; none at 4.74 Å and half at 5.61 Å, −0.6; parallel, 0; all at 4.74 Å and half at 5.61 Å, +0.2. With the full k-points, and relaxed only where that promised a gain, this state lies 21 meV per Ni below parallel spins. Relaxing this order promised next to no gain, so its structure is the one to which the parallel start relaxed. The list leaves out the state without moments, which lies at +654.", "Band gap (AM05): 1.05 eV, indirect. The least direct gap is 1.09 eV. That is in the zone of the magnetic cell, which is twice as large as the crystal's primitive cell and folds its bands."]}, "run_times": {"this_calculation": ["VASP, AM05 single point, 12 runs: from 50 s (18 atoms, 75 k-points, spin-polarised, light settings) to 28 min (36 atoms, 32 k-points, spin-polarised, light settings) on 32 vCPUs, summing to 1.7 h.", "The learned potential PET-OMat, finite-difference Hessian to precondition DFT's relaxation (18 atoms): 9 s on 4 vCPUs (Intel Xeon).", "VASP, AM05 relaxation (18 atoms, 75 k-points, spin-polarised, 4 steps): 20 min on 32 vCPUs (Intel Xeon).", "VASP, AM05 single point with band energies (36 atoms, 64 k-points, bands at 101 k-points, spin-polarised): 53 min on 32 vCPUs (Intel Xeon).", "Together these used 93 vCPU-hours."]}}